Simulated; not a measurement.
{"formula": "Ba3IrPt", "space_group": "R-3m", "property": "electric field gradients and quadrupole couplings", "method": {"name": "r²SCAN+rVV10", "program": "dft", "known_error": "These runs use the DFT code's usual PAW data, as the ground state did."}, "notes": ["The gradients are for atoms at rest. Vzz is the tensor's principal value of largest size. A coupling is the size of eQVzz/h, for the isotope's tabulated quadrupole moment Q (Stone, IAEA, INDC(NDS)-0833, 2021). A site's number counts its element's sites in the structure's order.", "Spin–orbit coupling is left out, which can move the gradients at and beside Ir and Pt. In our tests it moved some heavy elements' by next to nothing, and Bi's in Bi₂Se₃ by over half.", "We haven't compared a gradient at Pt with measurement, so the known error doesn't cover it.", "The gradients are those of the magnetic state, whose order, uneven filling of the orbitals or slight distortion can give a site a gradient or an asymmetry that the structure's symmetry forbids. Where it makes a site's atoms differ, the largest is given. An NQR line leaves out the hyperfine field of that order, which would split it.", "The remaining notes are on the crystal's structure and ground state.", "The magnetic orders were compared without spin–orbit coupling, which is strong on Ir, and can change which is lowest.", "r²SCAN+rVV10 can give a metal moments that are too large, or that the real one lacks, and can choose the wrong order."], "caution": "Some of these results are doubtful; see the notes after them.", "structure": {"cell": {"a": 4.431, "c": 71.975}, "sites": [["Ba", "6c", 0, 0, 0.029], ["Ba", "6c", 0, 0, 0.1375], ["Ba", "6c", 0, 0, 0.2438], ["Ir", "6c", 0, 0, 0.3333], ["Pt", "6c", 0, 0, 0.4469]], "relaxed_in": "r²SCAN+rVV10", "starting_structure": "a calculated one, made by putting other elements into a structure from the Materials Project or the Crystallography Open Database and relaxing it with the learned potential PET-OMat"}, "values": {"sites": {"Ba1": {"Vzz_1e21_V_per_m2": -5.25, "asymmetry": 0.0, "isotope": "137Ba", "quadrupole_coupling_size_MHz": 29.9, "highest_NQR_line_MHz": 15.0}, "Ba2": {"Vzz_1e21_V_per_m2": -1.92, "asymmetry": 0.0, "isotope": "137Ba", "quadrupole_coupling_size_MHz": 10.9, "highest_NQR_line_MHz": 5.47}, "Ba3": {"Vzz_1e21_V_per_m2": -1.5, "asymmetry": 0.0, "isotope": "137Ba", "quadrupole_coupling_size_MHz": 8.55, "highest_NQR_line_MHz": 4.28}, "Ir": {"Vzz_1e21_V_per_m2": 20.4, "asymmetry": 0.0, "Vzz_axis": "along c", "isotope": "191Ir", "quadrupole_coupling_size_MHz": 402, "highest_NQR_line_MHz": 201}, "Pt": {"Vzz_1e21_V_per_m2": 0.69, "asymmetry": 0.0}}}, "ground_state": {"method": "r²SCAN+rVV10", "program": "dft", "energy_above_hull_meV_per_atom": 23, "magnetic_order": "ferromagnetic", "kind_of_order_is_decided_in_this_method": false}, "notes_on_the_results": {"notes": ["By Löwdin's projections in the DFT code, Ir's d orbitals hold 7.97 electrons, and dxy + dx²−y² − (dxz + dyz)/2 − dz² is −0.24, with z along the axis of Vzz. These counts move charge from anions to cations, so they compare only between sites with like neighbours, and to about 0.03 electron. A positive imbalance makes Vzz more positive, but uneven p orbitals, which aren't counted, often outweigh it.", "The gradient at Pt is what is left of large parts that cancel.", "The gradient at Ir is less sure than the known error says.", "At Ba1, Ba2, Ba3 and Pt, a coarser mesh of k-points may change the gradient by up to a quarter, or by 0.04 × 10²¹ V/m² where it is small.", "The remaining notes are on the crystal's structure and ground state.", "The magnetic order is undecided, since the lowest states are too close to rank with confidence."]}, "run_times": {"this_property": ["r²SCAN+rVV10 single point with electric field gradients (10 atoms, 1,323 k-points, spin-polarised): 4.2 min on 16 vCPUs (Intel Xeon).", "r²SCAN+rVV10 single point with electric field gradients on a coarser k-mesh as a check (10 atoms, 529 k-points, spin-polarised): 4.9 min on 16 vCPUs (Intel Xeon).", "r²SCAN+rVV10 single point (10 atoms, 242 k-points, spin-polarised): 66 s on 16 vCPUs (AMD EPYC).", "Together these used 2.7 vCPU-hours."]}}